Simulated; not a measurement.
{"formula": "Ba3GeS5", "space_group": "Pnma", "property": "spin–orbit splittings at the band edges", "method": {"name": "r²SCAN with spin–orbit coupling", "program": "dft", "known_error": "In our tests on 11 semiconductors with no atom heavier than tellurium, r²SCAN's split-off energies were typically 5% under the measured ones (in Carrier and Wei, arXiv:cond-mat/0403409), while its gaps are usually too narrow, and its spin splittings have had only one test against measurement (Sakano et al., arXiv:1205.3005)."}, "notes": ["The bands, and so the gap, were made self-consistent with spin–orbit coupling, with no atom moved.", "The crystal has an inversion, which with time reversal keeps every level twofold, so no band's spins are split.", "Coordinates of k are in the reciprocal axes of the conventional cell.", "The remaining notes are on the crystal's structure and ground state.", "The gap in r²SCAN+rVV10 is typically 20 to 30% too narrow, by our tests."], "values": {"r²SCAN_gap_without_the_coupling_eV": 2.52, "r²SCAN_gap_with_the_coupling_eV": 2.51, "valence_top_at": "Γ", "conduction_bottom_at": "near k = (0, 0, 0.42)", "valence_spin_splitting_meV": 0, "valence_spin_splitting_coefficient_α_eV_Å": 0, "conduction_spin_splitting_meV": 0, "conduction_spin_splitting_coefficient_α_eV_Å": 0}, "measured": ["Measured: band gap 3.0 eV (orthorhombic, single crystal)."], "structure": {"cell": {"a": 12.001, "b": 9.564, "c": 8.599}, "sites": [["Ba", "4c", 0.0203, 0.25, 0.1128], ["Ba", "8d", 0.182, 0.0179, 0.5761], ["Ge", "4c", 0.4008, 0.25, 0.8054], ["S", "4c", 0.2188, 0.25, 0.8493], ["S", "4c", 0.2657, 0.25, 0.3182], ["S", "4c", 0.4988, 0.25, 0.0201], ["S", "8d", 0.0557, 0.5593, 0.1801]], "relaxed_in": "r²SCAN+rVV10", "starting_structure": "a measured one from the Crystallography Open Database"}, "ground_state": {"method": "r²SCAN+rVV10", "program": "dft", "energy_above_hull_meV_per_atom": 0, "magnetic_order": "none"}, "notes_on_the_results": {"notes": ["Without the coupling, neither edge is a threefold level that lies clear of the other bands, so no split-off energy is given."]}, "run_times": {"this_property": ["r²SCAN single point, 2 runs (36 atoms): 38 s (12 k-points) and 39 s (54 k-points) on 4 vCPUs (Intel Xeon).", "r²SCAN single point with band energies, 3 runs (36 atoms, 12 k-points): from 29 s (bands at 7 k-points) to 73 s (bands at 15 k-points) on 4 vCPUs, summing to 2.8 min.", "r²SCAN+SOC single point with band energies (36 atoms, 12 k-points, with a search for the band edges over many further k-points): 71 s on 16 vCPUs (AMD EPYC).", "Together these used 35 vCPU-minutes."]}}